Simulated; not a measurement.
{"formula": "Cs3Ti2Br9", "space_group": "Cmc2_1", "property": "a calculation that gave no result", "of": {"calculation": "the phonons' Boltzmann equation", "settings": {"functional": "r2SCAN+U", "temperature": 300, "grain": 100}}, "method": {"name": "the phonons' Boltzmann equation, for the crystal as relaxed in r²SCAN+U+rVV10 (U = 1.4 eV on Ti)", "program": "dft"}, "notes": ["The remaining notes are on the crystal's structure and ground state.", "In our tests on five chlorides and bromides, the gap in r²SCAN with a U was up to 1.5 eV too narrow.", "r²SCAN+U+rVV10 can choose the wrong magnetic order, or give one to a crystal that really has none.", "A U can give moments to a compound with one d electron that really has none, as it does the metal SrVO₃, and VO₂, whose ions really pair.", "With a U, an order of the d orbitals can distort a crystal far more than it really does."], "caution": "Some of these results are doubtful; see the notes after them.", "structure": {"cell": {"a": 7.521, "b": 13.164, "c": 18.818}, "sites": [["Cs", "4a", 0, 0.0057, 0], ["Cs", "4a", 0, 0.3275, 0.3277], ["Cs", "4a", 0, 0.3349, 0.6737], ["Ti", "4a", 0, 0.3378, 0.0942], ["Ti", "4a", 0, 0.3404, 0.9084], ["Br", "4a", 0, 0.1726, 0.1634], ["Br", "4a", 0, 0.1762, 0.8384], ["Br", "4a", 0, 0.4966, 0.0029], ["Br", "8b", 0.2359, 0.2592, 0.0003], ["Br", "8b", 0.2435, 0.4216, 0.8378], ["Br", "8b", 0.2497, 0.4141, 0.1628]], "relaxed_in": "r²SCAN+U+rVV10 (U = 1.4 eV on Ti)", "starting_structure": "a calculated one from the Materials Cloud three-dimensional crystals database, as copied in the data set Massive Atomic Diversity"}, "ground_state": {"method": "r²SCAN+U+rVV10", "program": "dft", "energy_above_hull_meV_per_atom": 0, "magnetic_order": "ferromagnetic", "kind_of_order_is_decided_in_this_method": false}, "notes_on_the_results": {"notes": ["Those differ slightly, which adds to the error of any difference between the runs, and can by itself fail a check.", "It was stopped before it finished.", "The remaining notes are on the crystal's structure and ground state.", "The crystal's relaxation began in space group P6_3/mmc with 28 atoms in the primitive cell, and didn't keep that symmetry.", "The magnetic order is undecided, since the lowest states are too close to rank with confidence.", "The gap depends on the order: in r²SCAN+U+rVV10 and on the same k-points, another state, with opposed spins and no net moment, has a gap that is 0.06 eV wider."]}, "run_times": {"this_calculation": ["Drawing of randomly displaced supercells: 2 s on 4 vCPUs (AMD EPYC).", "PBEsol+U single point, 2 runs (28 atoms, 12 k-points, spin-polarised): 52 to 69 s each on 4 vCPUs (AMD EPYC).", "PBEsol+U search for the lowest filling of the orbitals (28 atoms, 4 k-points, spin-polarised, light settings): 6.0 min on 4 vCPUs (AMD EPYC).", "r²SCAN+U+rVV10 single point, with its SCF unconverged, 13 runs (spin-polarised): from 23 min (140 atoms, 2 k-points) to 1.8 h (140 atoms, 2×2×2 k-mesh) on 32 vCPUs, summing to 11 h.", "r²SCAN+U+rVV10 single point, with its SCF unconverged, 2 runs (3 k-points, spin-polarised): 23 min (84 atoms) and 2.5 h (140 atoms) on 16 vCPUs (AMD EPYC).", "r²SCAN+U+rVV10 single point, 36 runs (spin-polarised): from 6.4 min (84 atoms, 3 k-points) to 40 min (140 atoms, 6 k-points) on 16 vCPUs, summing to 9.7 h.", "r²SCAN+U+rVV10 single point, 17 runs (spin-polarised): from 8.9 min (84 atoms, 12 k-points) to 26 min (140 atoms, 2×2×2 k-mesh) on 32 vCPUs, summing to 4.9 h.", "PBEsol+U relaxation, 2 runs (28 atoms, spin-polarised): 44 s (12 k-points, 6 steps) and 58 s (50 k-points, 2 steps) on 16 vCPUs (AMD EPYC).", "PBEsol+U single point with band energies, 2 runs (28 atoms, 50 k-points, spin-polarised): 46 s (bands at 4 k-points) and 77 s (bands at 28 k-points) on 16 vCPUs (AMD EPYC).", "PBEsol+U DFPT permittivity and Born charges with their ground state (28 atoms, 16 k-points, 96-point k-mesh for the field's response in a reduced basis, spin-polarised): 11 min on 32 vCPUs (AMD EPYC).", "r²SCAN+U+rVV10 single point (84 atoms, 3 k-points, spin-polarised): 49 min on 16 vCPUs (AMD EPYC).", "r²SCAN+U+rVV10 single point, 2 runs (spin-polarised): 72 min (84 atoms, 12 k-points) and 2.2 h (140 atoms, 2 k-points) on 32 vCPUs (Intel Xeon).", "r²SCAN+U+rVV10 single point, out of memory (140 atoms, 2×2×2 k-mesh, spin-polarised): 28 s on 32 vCPUs (Intel Xeon).", "Together these used 831 vCPU-hours."]}}